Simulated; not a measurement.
{"formula": "SrLaMgTaO6", "space_group": "Pc", "property": "electronic permittivity and Born charges", "method": {"name": "HSE06 perturbation theory, with the ions held, on the structure from r²SCAN", "program": "dft", "known_error": "In our tests of HSE06 on 19 crystals without moments, the electronic permittivity was typically 2% from the measured one, and at worst 35% too low."}, "notes": ["The indices and the reflectance, at normal incidence, hold well below the gap and above the vibrations, and the polarisability is by Clausius and Mossotti's relation. A single permittivity is a mean over directions, and the single index and the reflectance follow from the mean electronic permittivity. The principal indices are listed lowest first, and the birefringence is their spread.", "Tensors have x along a and y in the plane of a and b, and a Born tensor is that of the atom at its site's listed position, with a row for each direction of the field. An element's sites are numbered in the structure's order.", "The structure's stability wasn't tested in HSE06.", "The values leave out spin–orbit coupling.", "The remaining notes are on the crystal's structure and ground state.", "In a wide-gap oxide of Ti, V, Nb, Ta, Mo or W, the gap in r²SCAN is typically 0 to 15% below the measured edge of absorption, by our tests."], "values": {"electronic_permittivity": 3.96, "refractive_index": 1.99, "principal_refractive_indices": [1.983, 1.985, 2.005], "birefringence": 0.023, "reflectance_below_the_gap": 0.11, "electronic_polarisability_Å3_per_formula_unit": 15.1, "electronic_permittivity_tensor": [[4.01, 0, 0.03], [0, 3.94, 0], [0.03, 0, 3.94]], "born_charges_e": [{"site": "Sr", "mean": 2.51, "tensor": [[2.58, 0.1, 0.06], [0.04, 2.49, 0.04], [-0.07, 0.08, 2.46]]}, {"site": "La", "mean": 4.2, "tensor": [[4.37, 0.25, 0.25], [0.23, 4.13, 0], [-0.15, 0.23, 4.1]]}, {"site": "Mg", "mean": 2.48, "tensor": [[2.48, 0.1, -0.14], [-0.06, 2.5, 0.04], [0.1, 0.04, 2.48]]}, {"site": "Ta", "mean": 5.84, "tensor": [[5.92, -0.03, -0.17], [0.3, 5.75, -0.18], [0.39, 0.02, 5.87]]}, {"site": "O1", "mean": -2.49, "tensor": [[-2.56, 0.59, -0.42], [0.61, -2.8, 0.11], [-0.48, 0.09, -2.1]]}, {"site": "O2", "mean": -2.51, "tensor": [[-3.03, 0.51, -0.45], [0.55, -2.41, 0.03], [-0.53, -0.05, -2.09]]}, {"site": "O3", "mean": -2.47, "tensor": [[-2.89, 0.62, 0.04], [0.57, -2.45, 0.36], [-0.02, 0.28, -2.08]]}, {"site": "O4", "mean": -2.55, "tensor": [[-2.31, 0.57, -0.07], [0.62, -3.23, 0.6], [-0.11, 0.57, -2.1]]}, {"site": "O5", "mean": -2.48, "tensor": [[-1.9, 0.08, 0.34], [0.08, -2.22, 0.2], [0.32, 0.26, -3.32]]}, {"site": "O6", "mean": -2.54, "tensor": [[-2.65, 0.13, 0.55], [0.12, -1.75, 0.09], [0.54, 0.06, -3.22]]}]}, "structure": {"cell": {"a": 5.629, "b": 5.666, "c": 9.751, "beta": 125.24}, "sites": [["Sr", "2a", 0, 0.2248, 0], ["La", "2a", 0.4856, 0.2854, 0.4982], ["Mg", "2a", 0.2448, 0.248, 0.7501], ["Ta", "2a", 0.7448, 0.247, 0.2497], ["O", "2a", 0.0004, 0.4804, 0.7882], ["O", "2a", 0.068, 0.0427, 0.2914], ["O", "2a", 0.4407, 0.4652, 0.2169], ["O", "2a", 0.5013, 0.0345, 0.7092], ["O", "2a", 0.5651, 0.2691, 0.0067], ["O", "2a", 0.9074, 0.2355, 0.4943]], "relaxed_in": "r²SCAN", "starting_structure": "a calculated one from the Materials Project"}, "ground_state": {"method": "r²SCAN", "program": "dft", "energy_above_hull_meV_per_atom": 0, "magnetic_order": "none"}, "run_times": {"this_property": ["HSE06 single point (20 atoms, 12 k-points): 17 s on 16 vCPUs (AMD EPYC).", "HSE06 DFPT permittivity and Born charges with their ground state (20 atoms, 12 k-points, further k-points of its own for the field's response): 68 s on 16 vCPUs (AMD EPYC).", "Together these used 23 vCPU-minutes."]}}